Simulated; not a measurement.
{"material": "amorphous SiO₂/largely crystalline HfO₂ with an oxide layer of 50% Ce and 50% Mg", "family": "dipole layers between amorphous silica and largely crystalline hafnia", "design": {"dopant": "Ce", "codopant": "Mg", "share": 50}, "added_cations_1e14_per_cm2": {"Ce": 3.63, "Mg": 3.63}, "method": "Learned potentials made this structure. NEP89 quenched the two films, and PET-MAD relaxed them, and then, with every mass set to 25 u, melted the middle of the stack at 5000 K, held it at 3200 K for 4.5 ps, cooled it to 1400 K in 9 ps and then to 100 K, and relaxed it. r²SCAN at 500 eV (PAW, Γ point, dipole correction) then relaxed it for up to 12 steps, towards 0.12 eV/Å. Atoms tagged 0 stayed where the potentials put them, and those tagged 2 moved as one body. The undoped stacks' and crystalline oxides' values were calculated beforehand in the DFT code, with the same PAW files. A threshold shift is the vacuum step of a blank, which is the same stack with a layer of HfO₂, less this stack's.", "check_against_measurements": "This method missed its check: for six elements, differences between mean shifts were 0.32 V off, where 0.25 was allowed and predicting no change gives 0.44. That supports a large change's direction, and not its size. The other quantities are unchecked. No measured shift was compared for Ce.", "limits": "There is no silicon channel, gate metal or fixed charge, and the layer was put at the interface by hand. The potentials have no explicit long-range electrostatics. PET-MAD's energies favour large dipoles more than r²SCAN's do, so it probably exaggerates differences between layers. The slab's free faces can set its gap. The melt's height is fixed by an assumed volume for each oxide, which the added thickness mostly repeats.", "note": "This is one small glass. Its step scatters from glass to glass by 0.6 to 1.2 V, depending on the layer, so only the mean of many is a prediction. A state's shares are as the DFT code divides it among the atoms, and another division would give other shares.", "zero_of_the_shifts": "The blank only adds HfO₂ to HfO₂, which should shift nothing, yet its vacuum step lies 0.26 ± 0.05 V from that of the stack with no layer, for an unknown cause. So the zero of these shifts is unsure by about that much, and those from the blank were mostly more negative than the measured ones.", "threshold_shift_of_all_cells_V": {"mean": -0.422, "standard_error": 0.064, "cells": 125, "mean_from_the_stack_with_no_layer": -0.147}, "r2SCAN": {"vacuum_step_hafnia_less_silica_eV": -1.887, "slab_gap_eV": 1.581, "highest_filled_state_shares": {"Si": 0.0, "O": 0.95, "Hf": 0.03, "Mg": 0.0, "Ce": 0.02}, "lowest_empty_state_shares": {"Si": 0.0, "O": 0.04, "Hf": 0.0, "Mg": 0.0, "Ce": 0.95}, "threshold_shift_V": 0.287, "largest_force_left_eV_per_angstrom": 0.084, "dopants": {"Ce": {"effective_coordination_number": 5.34, "oxygen_bond_angstrom": 2.256, "share_of_its_oxygens_on_Si": 0.24, "share_of_its_oxygens_on_Hf": 0.71}, "Mg": {"effective_coordination_number": 4.01, "oxygen_bond_angstrom": 1.98, "share_of_its_oxygens_on_Si": 0.44, "share_of_its_oxygens_on_Hf": 0.5}}, "Si_O_Si_bridges": 44, "oxygens_on_one_Si": 8, "O_O_bonds": 0}, "structure_from_the_learned_potentials": {"cell_angstrom": [10.5, 10.5, 29.0], "elements": "Si Si Si Si O Si O O O O O O O O Si O Si O O O O Si Si O Si O Si Si O Si O Si O O Si O O Si Si O Si O O O Si O Si O O O O O O O O Si O O O Si O O O O O O Si O O O Si O O O O Hf Hf Hf O O Hf O Hf O Hf O O Hf O O Hf Hf O O Hf Hf O O Hf Hf O O O O Hf O O Hf O Hf O O Hf O O O O O O O Hf O O O O Hf Hf O O O O O Hf Hf O O O O O O O O Hf Hf Mg O Mg Mg O Ce Ce O O O O O Ce O O Mg O Ce O O", "tags": "10110101010010101001100110010000001010010001110011011111001011010101111012222222211112211112212111111122111221212121221211121121221112221212222211111111111111111111", "positions_angstrom": [[3.898, 6.154, 14.009], [0.029, 0.477, 6.406], [5.66, 10.442, 11.746], [1.427, 0.941, 10.043], [0.359, 4.674, 5.766], [10.066, 3.402, 10.935], [9.82, 3.483, 7.788], [8.82, 0.986, 12.386], [0.684, 6.24, 7.976], [7.037, 9.632, 12.037], [0.181, 1.954, 5.754], [3.672, 9.9, 8.058], [10.418, 7.365, 10.133], [10.15, 7.222, 5.777], [4.156, 4.303, 9.639], [7.643, 7.976, 5.855], [10.349, 5.968, 9.333], [6.54, 6.491, 7.653], [8.519, 3.264, 5.486], [5.072, 10.231, 10.251], [0.328, 4.726, 10.298], [5.299, 6.483, 8.665], [2.772, 0.63, 7.456], [5.322, 3.914, 12.995], [8.581, 10.077, 11.655], [7.267, 3.893, 7.708], [9.726, 9.904, 8.926], [4.735, 2.712, 12.193], [4.418, 3.445, 8.157], [9.18, 8.419, 6.282], [9.658, 9.838, 5.606], [4.358, 3.107, 6.586], [4.987, 6.878, 5.574], [2.139, 1.494, 8.684], [3.058, 0.435, 12.631], [1.559, 10.446, 6.614], [6.085, 4.09, 18.438], [0.732, 6.16, 6.346], [6.57, 6.749, 6.065], [5.354, 8.012, 9.133], [3.713, 6.039, 6.237], [9.44, 8.628, 7.901], [3.912, 6.239, 7.841], [5.873, 1.535, 11.966], [4.235, 9.134, 9.419], [3.945, 6.575, 12.424], [8.556, 4.02, 8.663], [9.779, 0.637, 7.85], [3.367, 7.519, 14.797], [9.808, 3.599, 12.518], [2.232, 6.563, 5.844], [0.5, 2.101, 10.655], [5.459, 5.292, 9.726], [9.84, 9.112, 12.065], [8.658, 3.238, 10.081], [10.405, 7.62, 11.727], [7.074, 5.351, 5.415], [8.817, 5.601, 8.986], [2.824, 4.966, 14.308], [9.993, 3.36, 6.177], [3.472, 1.967, 12.945], [2.529, 0.441, 11.098], [3.708, 4.437, 5.889], [0.653, 10.047, 9.678], [3.584, 1.677, 6.498], [4.416, 9.998, 12.728], [7.146, 3.866, 6.083], [3.002, 5.478, 10.244], [3.176, 8.204, 10.288], [8.566, 10.096, 10.019], [2.931, 6.852, 11.181], [5.812, 2.971, 5.853], [0.627, 5.083, 19.977], [0.675, 6.582, 23.532], [7.678, 6.582, 23.525], [4.178, 10.463, 22.055], [5.927, 2.627, 23.155], [7.677, 10.465, 22.056], [5.927, 4.098, 21.763], [9.429, 6.626, 21.57], [9.426, 2.627, 23.162], [3.898, 2.44, 19.336], [3.867, 1.32, 17.466], [8.023, 2.642, 19.566], [8.778, 9.573, 16.606], [5.928, 6.626, 21.57], [9.428, 4.098, 21.771], [1.674, 4.25, 15.726], [0.481, 2.683, 15.13], [4.237, 5.218, 19.932], [5.979, 9.61, 18.879], [7.678, 5.213, 22.052], [7.673, 3.775, 23.583], [1.691, 7.966, 18.569], [0.678, 5.215, 22.058], [9.405, 4.181, 19.196], [2.078, 0.478, 17.886], [7.144, 7.918, 19.479], [8.475, 5.773, 16.345], [0.681, 7.221, 17.003], [6.697, 6.325, 17.141], [9.571, 9.022, 18.405], [2.424, 1.378, 21.573], [2.426, 9.351, 21.771], [9.44, 0.984, 19.377], [0.625, 10.402, 20.02], [7.119, 2.476, 15.315], [0.675, 10.465, 22.058], [5.929, 1.375, 21.572], [5.98, 6.046, 19.135], [2.423, 6.629, 21.574], [0.161, 2.624, 19.12], [4.177, 5.214, 22.054], [8.798, 4.021, 17.309], [4.179, 6.58, 23.528], [0.126, 5.608, 15.479], [9.426, 9.349, 21.766], [4.178, 3.772, 23.581], [4.242, 10.127, 19.923], [5.928, 9.347, 21.766], [5.891, 2.622, 19.7], [7.618, 10.489, 19.94], [7.866, 5.491, 19.965], [0.677, 1.332, 23.533], [9.638, 6.292, 18.215], [9.015, 7.536, 19.65], [2.427, 2.627, 23.158], [5.29, 5.977, 14.823], [7.676, 9.024, 23.583], [0.674, 9.025, 23.584], [8.85, 0.965, 17.493], [4.41, 9.808, 17.338], [2.323, 9.616, 19.299], [2.426, 7.877, 23.159], [4.178, 9.022, 23.582], [0.677, 3.775, 23.585], [9.541, 0.186, 15.073], [7.677, 1.332, 23.532], [1.896, 5.567, 17.305], [4.176, 1.33, 23.527], [2.427, 4.1, 21.769], [9.426, 1.378, 21.576], [5.928, 7.876, 23.155], [9.426, 7.876, 23.156], [7.508, 2.468, 17.268], [5.933, 1.295, 18.172], [9.727, 5.191, 13.653], [6.274, 4.249, 14.552], [4.154, 3.133, 10.716], [8.827, 2.128, 14.156], [1.282, 0.612, 15.625], [1.111, 8.802, 15.823], [6.858, 9.275, 16.963], [4.892, 7.646, 18.457], [1.928, 10.284, 13.571], [8.105, 4.871, 14.645], [2.421, 4.111, 19.121], [1.561, 7.398, 12.107], [3.263, 1.138, 15.59], [1.838, 8.39, 13.989], [9.181, 7.672, 16.068], [5.085, 7.864, 16.338], [2.704, 3.132, 17.121], [9.564, 6.64, 12.584]]}, "structure_after_r2SCAN": {"cell_angstrom": [10.5, 10.5, 29.0], "elements": "Si Si Si Si O Si O O O O O O O O Si O Si O O O O Si Si O Si O Si Si O Si O Si O O Si O O Si Si O Si O O O Si O Si O O O O O O O O Si O O O Si O O O O O O Si O O O Si O O O O Hf Hf Hf O O Hf O Hf O Hf O O Hf O O Hf Hf O O Hf Hf O O Hf Hf O O O O Hf O O Hf O Hf O O Hf O O O O O O O Hf O O O O Hf Hf O O O O O Hf Hf O O O O O O O O Hf Hf Mg O Mg Mg O Ce Ce O O O O O Ce O O Mg O Ce O O", "tags": "10110101010010101001100110010000001010010001110011011111001011010101111012222222211112211112212111111122111221212121221211121121221112221212222211111111111111111111", "positions_angstrom": [[3.965, 6.03, 13.923], [0.029, 0.477, 6.406], [5.665, 10.43, 11.72], [1.434, 0.922, 10.034], [0.359, 4.674, 5.766], [10.08, 3.377, 10.914], [9.82, 3.483, 7.788], [8.819, 0.969, 12.342], [0.684, 6.24, 7.976], [7.038, 9.619, 12.046], [0.181, 1.954, 5.754], [3.672, 9.9, 8.058], [10.415, 7.344, 10.139], [10.15, 7.222, 5.777], [4.148, 4.296, 9.62], [7.643, 7.976, 5.855], [10.352, 5.956, 9.327], [6.54, 6.491, 7.653], [8.519, 3.264, 5.486], [5.087, 10.221, 10.229], [0.328, 4.712, 10.291], [5.299, 6.483, 8.665], [2.772, 0.63, 7.456], [5.295, 3.887, 12.963], [8.578, 10.05, 11.637], [7.267, 3.893, 7.708], [9.726, 9.904, 8.926], [4.704, 2.684, 12.158], [4.418, 3.445, 8.157], [9.18, 8.419, 6.282], [9.658, 9.838, 5.606], [4.358, 3.107, 6.586], [4.987, 6.878, 5.574], [2.139, 1.494, 8.684], [3.068, 0.39, 12.614], [1.559, 10.446, 6.614], [6.14, 3.91, 18.39], [0.732, 6.16, 6.346], [6.57, 6.749, 6.065], [5.36, 8.008, 9.138], [3.713, 6.039, 6.237], [9.44, 8.628, 7.901], [3.912, 6.239, 7.841], [5.856, 1.524, 11.932], [4.238, 9.126, 9.405], [3.973, 6.525, 12.363], [8.556, 4.02, 8.663], [9.779, 0.637, 7.85], [3.405, 7.368, 14.754], [9.862, 3.542, 12.508], [2.232, 6.563, 5.844], [0.506, 2.076, 10.645], [5.447, 5.29, 9.73], [9.827, 9.085, 12.052], [8.66, 3.235, 10.084], [10.419, 7.6, 11.726], [7.074, 5.351, 5.415], [8.817, 5.601, 8.986], [2.906, 4.833, 14.233], [9.993, 3.36, 6.177], [3.458, 1.929, 12.931], [2.532, 0.41, 11.087], [3.708, 4.437, 5.889], [0.651, 10.032, 9.676], [3.584, 1.677, 6.498], [4.43, 9.966, 12.702], [7.146, 3.866, 6.083], [2.978, 5.46, 10.2], [3.176, 8.194, 10.272], [8.555, 10.081, 10.009], [2.938, 6.826, 11.141], [5.812, 2.971, 5.853], [0.701, 4.888, 19.899], [0.74, 6.412, 23.455], [7.743, 6.411, 23.448], [4.243, 10.292, 21.977], [5.992, 2.457, 23.078], [7.742, 10.294, 21.979], [5.992, 3.928, 21.685], [9.495, 6.456, 21.492], [9.492, 2.456, 23.084], [3.996, 2.271, 19.264], [3.957, 1.131, 17.422], [8.103, 2.454, 19.487], [8.875, 9.397, 16.51], [5.994, 6.455, 21.492], [9.493, 3.928, 21.694], [1.786, 4.094, 15.657], [0.582, 2.538, 15.09], [4.291, 5.065, 19.854], [6.079, 9.421, 18.797], [7.743, 5.042, 21.975], [7.738, 3.604, 23.505], [1.729, 7.786, 18.517], [0.743, 5.044, 21.98], [9.473, 3.999, 19.128], [2.209, 0.238, 17.838], [7.233, 7.737, 19.407], [8.536, 5.603, 16.308], [0.769, 7.029, 16.929], [6.756, 6.135, 17.066], [9.624, 8.874, 18.33], [2.489, 1.208, 21.495], [2.491, 9.18, 21.694], [9.506, 0.801, 19.291], [0.683, 10.216, 19.948], [7.169, 2.372, 15.236], [0.74, 10.294, 21.981], [5.994, 1.205, 21.495], [6.055, 5.873, 19.056], [2.489, 6.459, 21.497], [0.22, 2.437, 19.023], [4.242, 5.043, 21.976], [8.871, 3.841, 17.237], [4.244, 6.409, 23.451], [0.228, 5.422, 15.442], [9.491, 9.179, 21.689], [4.243, 3.602, 23.503], [4.316, 9.951, 19.811], [5.993, 9.177, 21.688], [5.988, 2.422, 19.633], [7.682, 10.316, 19.866], [7.937, 5.312, 19.887], [0.742, 1.162, 23.456], [9.73, 6.126, 18.151], [9.104, 7.381, 19.575], [2.492, 2.456, 23.081], [5.365, 5.886, 14.738], [7.741, 8.853, 23.505], [0.739, 8.854, 23.506], [8.937, 0.796, 17.396], [4.551, 9.625, 17.185], [2.378, 9.406, 19.288], [2.491, 7.707, 23.082], [4.243, 8.851, 23.505], [0.742, 3.605, 23.508], [9.623, 0.073, 14.993], [7.742, 1.162, 23.454], [2.03, 5.397, 17.234], [4.242, 1.16, 23.45], [2.492, 3.929, 21.692], [9.492, 1.208, 21.498], [5.993, 7.705, 23.078], [9.491, 7.706, 23.078], [7.577, 2.286, 17.187], [6.026, 1.104, 18.091], [9.818, 5.13, 13.619], [6.35, 4.149, 14.468], [4.117, 3.121, 10.698], [8.937, 2.058, 14.14], [1.35, 0.478, 15.623], [1.151, 8.647, 15.779], [6.979, 9.083, 16.895], [4.975, 7.491, 18.381], [1.959, 10.2, 13.558], [8.19, 4.738, 14.588], [2.512, 3.944, 19.052], [1.583, 7.367, 12.083], [3.351, 0.984, 15.548], [1.9, 8.294, 13.951], [9.265, 7.484, 16.013], [5.153, 7.736, 16.248], [2.741, 2.932, 17.073], [9.622, 6.627, 12.63]]}, "run_times": ["melt and quench of 2 cells with the learned potential PET-MAD, 64 runs (164 atoms): 2,116 to 5,305 s each on 4 vCPUs (AMD EPYC, Intel Xeon).", "r²SCAN relaxation, 128 runs (164 atoms): 418 to 20,547 s each on 16 vCPUs (AMD EPYC, Intel Xeon).", "HSE06 single point, 4 runs (164 atoms): 503 to 865 s each on 16 vCPUs (AMD EPYC, Intel Xeon)."]}